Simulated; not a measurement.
{"stack_from_the_bottom_up": "Cu(111) | Si-terminated CoSi2(111)", "subject": "The electrical resistance and the adhesion of a clean, sharp join of two conductors, as at the floor of a via in a chip's wiring.", "series": ["Sharp joins of CoSi2 and Cu (what changes is their faces or their orientation, and with those the strains of the match)", "Sharp joins with Cu(111) (what changes is the other conductor, and with it the match of the lattices)", "Sharp joins with Si-terminated CoSi2(111) (what changes is the other conductor, and with it the match of the lattices)"], "method": {"structure": "Plane-wave PAW r²SCAN in our DFT code, at 0 K, with a smooth cutoff centred on 510 eV and no spin–orbit coupling. The slab has 93 atoms and 49 Å², with vacuum beyond it and a dipole correction. Its crystals share one plane lattice, at which each bulk was relaxed along the normal. Each lead's outer planes keep that bulk's spacing, and the upper ones move as one block. The rest was relaxed with 16 k-points in the plane and 0.2 eV of Gaussian smearing, without spin.", "search": "The learned potentials PET-MAD-XS and PET-MAD proposed forms, in 360 relaxations and short anneals. Those varied each crystal's translation and twin, and the number of each lead's atoms at its face (by whole formula units), which come from or go to its bulk. 2 of 2 independent searches ended within 0.01 J/m² of PET-MAD's lowest. r²SCAN relaxed 6 forms, and the lowest that kept both leads' crystals whole is given, whose start PET-MAD had put 0.03 J/m² over its own. The faces, their terminations and orientation, and the repeat were chosen, and not searched. The interfaces were kept sharp, so mixing and reaction weren't tried.", "resistance": "Landauer transmission at zero bias between two semi-infinite perfect crystals, from plane-wave PAW DFT in our DFT code, in r²SCAN, PBEsol and LAK (the meta-GGA of Lebeda, Aschebrock and Kümmel), all on one structure. The junction's potential comes from a slab of 174 atoms, with about 15 Å or more of each crystal, k-points that span 38 Å or more, a Gaussian smearing of 0.1 eV and no search for lower electronic states. Each crystal's potential comes from a bulk run of its own. The plane waves fade out smoothly around 510 eV in r²SCAN, 390 eV in PBEsol and 570 eV in LAK. The conductance per area, G, is averaged over the electrons' energies at 300 K, with the atoms at rest, and is summed over 100 inequivalent k-points in r²SCAN, on a fixed mesh of 14×14. With G₁ and G₂ the perfect crystals' ballistic conductances, the specific resistance is 1/G − (1/G₁ + 1/G₂)/2, a formula that takes the arriving electrons' directions to be randomised. 1 fΩ m² is 10⁻¹⁵ Ω m².", "adhesion": "The work of adhesion parts two materials. A bare lead is left with a perfect, pure face, for which any atoms come from or go to its bulk. Each half keeps the stack's plane lattice, and was shaken and relaxed by r²SCAN, with no search for reconstructions. The energies are single points with 36 k-points and 0.15 eV of smearing, extrapolated to none, each with a search for lower electronic states, which tries other magnetic orders in r²SCAN only. PBEsol and RPBE use r²SCAN's structures, scaled evenly to their own mean volume of the two leads."}, "checks_and_errors": {"resistance": "This method missed its lab check. On sharp joins of 27 pairs of elemental metals, the main method differed from the resistances measured in cold, mostly sputtered multilayers by a factor of 1.8 on average, with 16 too high, and several off by over threefold. A magnet counted by a quarter of the sum of its two spins' resistances. Without the 4 pairs that mix most in those samples the mean factor was 1.6. Where two pairs' measurements differ by over 75%, it ordered them rightly 83% of the time. Through a layer of h-BN it was many orders of magnitude under the one measurement, whose transferred sheet may not have been in clean contact. We found no usable measurement for a conducting liner, a residue or a compound's join. As a second code, SIESTA with TBtrans repeated 88 of our smaller junctions in PBEsol, on the same structures and by the same formula. Of those, 53 had a liner or residue, and 81 were drawn at random. It gave no result on 2 more. It hadn't finished 2 more. Our DFT code's whole resistance differed from SIESTA's by a median 1.9%, and by at most 17%.", "adhesion": "Works of adhesion missed our lab check, on 12 similar pairs, nearly all with Cu. Clean cells at 0 K differed from the measurements, most of which were made hot, by 99% of their size on average (10 too high).", "our_tests_of_these_stacks": "In 12 stacks, longer leads with refined k-points moved the resistance by under 4%, but by 9% through graphene. In eight, denser k-points moved the work by under 1%. Relaxing 4 Å more of each lead moved the work by up to 3%, and the resistance by up to 4% in six joins and by 5, 9 and 21% through three crystalline films. In 12 joins drawn at random, a search of twice the effort from another seed found a form over 0.01 J/m² lower once, by 0.02 J/m². Another orientation can change both values far more. ", "limits": "A real join is often rough, mixed or contaminated. A small repeat has no widely spaced misfit dislocations, and fixes the crystals' orientation and strain."}, "layers_in_r²SCAN": {"lower Cu": {"crystal": "fcc", "surface_cells": 9, "principal_strains_in_the_plane_percent": [-0.4, -0.4], "strain_along_the_normal_percent": 0.3}, "upper CoSi2": {"crystal": "fluorite", "surface_cells": 4, "principal_strains_in_the_plane_percent": [0.5, 0.5], "strain_along_the_normal_percent": -0.3, "least_angle_between_its_closest_rows_and_those_of_the_crystal_below_deg": 0}, "atoms_added_to_the_lower_and_the_upper_lead's_perfect_face": [0, 0]}, "resistance": {"by_method": {"r²SCAN": {"specific_resistance_fOhm_m2": 1.72, "conductance_per_fOhm_m2": 0.3595, "perfect_crystal's_ballistic_conductance_per_fOhm_m2": {"lower Cu": 1.11, "upper CoSi2": 0.817}, "percent_of_channels_reflected": {"lower Cu": 67.7, "upper CoSi2": 56.0}, "percent_that_must_reflect_for_want_of_a_channel_at_the_same_wavevector_of_this_cell": {"lower Cu": 27.0, "upper CoSi2": 0.0}, "change_in_the_resistance_on_every_other_k_point_percent": -4.0}, "PBEsol": {"specific_resistance_fOhm_m2": 1.65, "conductance_per_fOhm_m2": 0.3691, "perfect_crystal's_ballistic_conductance_per_fOhm_m2": {"lower Cu": 1.11, "upper CoSi2": 0.823}, "percent_of_channels_reflected": {"lower Cu": 66.8, "upper CoSi2": 55.2}, "percent_that_must_reflect_for_want_of_a_channel_at_the_same_wavevector_of_this_cell": {"lower Cu": 26.0, "upper CoSi2": 0.0}, "change_in_the_resistance_on_every_other_k_point_percent": -4.0}, "LAK": {"specific_resistance_fOhm_m2": 1.78, "conductance_per_fOhm_m2": 0.3515, "perfect_crystal's_ballistic_conductance_per_fOhm_m2": {"lower Cu": 1.11, "upper CoSi2": 0.812}, "percent_of_channels_reflected": {"lower Cu": 68.4, "upper CoSi2": 56.7}, "percent_that_must_reflect_for_want_of_a_channel_at_the_same_wavevector_of_this_cell": {"lower Cu": 27.0, "upper CoSi2": 0.0}, "change_in_the_resistance_on_every_other_k_point_percent": -4.0}}, "range_across_methods_as_percent_of_their_mean": 7.4, "what_it_adds_to_a_via_of_10_by_10_nm_in_r²SCAN_ohm": 17.2, "specific_resistance_if_the_join_scattered_every_electron_at_random_from_r²SCAN's_leads_fOhm_m2": 1.06}, "adhesion": {"lower Cu | upper CoSi2": {"work_of_adhesion_J_m2": {"r²SCAN": 2.65, "PBEsol": 2.8, "RPBE": 1.95}, "work_functions_of_the_parted_faces_in_r²SCAN_eV": {"lower half": 4.88, "upper half": 5.16}}}, "other_low_forms": [{"r²SCAN_energy_over_the_given_form_J_m2": 0.011, "r²SCAN_specific_resistance_fOhm_m2": 2.05}], "bonds_and_charges_in_r²SCAN": {"lower Cu | upper CoSi2": {"spacing_of_the_two_first_layers_A": 1.94, "their_ranges_of_heights_A": [0.27, 0.12], "pairs_of_the_two_materials": {"Cu-Si": {"shortest_A": 2.24, "within_2.92_A": {"per_nm2": 24.3, "mean_A": 2.47}}, "Cu-Co": {"shortest_A": 2.57, "within_3.14_A": {"per_nm2": 24.3, "mean_A": 2.92}}}, "atoms_at_the_interface": {"lower Cu": {"Cu": {"atoms": 9, "mean_bader_charge_e": -0.03}}, "upper CoSi2": {"Si": {"atoms": 4, "mean_bader_charge_e": 0.48}}}}, "the leads' deeper relaxed planes": {"lower Cu": {"Cu": {"atoms": 18, "mean_bader_charge_e": 0.0}}, "upper CoSi2": {"Si": {"atoms": 12, "mean_bader_charge_e": 0.58}, "Co": {"atoms": 4, "mean_bader_charge_e": -1.16}}}, "net_bader_charge_e_per_nm2": {"lower Cu": -0.5, "upper CoSi2": 0.5}}, "structure": {"about": "The relaxed slab. Its first 18 atoms and its next 24 are perfect crystal, which the lower and the upper lead continue.", "cell_A": [[7.5514, 0.0, 0.0], [-3.7757, 6.5397, 0.0], [0.0, 0.0, 34.0]], "atoms_A": [["Cu", 2.517, 2.907, 8.571], ["Cu", 1.259, 5.086, 8.571], ["Cu", 3.776, 0.727, 8.571], ["Cu", 5.034, 2.907, 8.571], ["Cu", 3.776, 5.086, 8.571], ["Cu", 6.293, 0.727, 8.571], ["Cu", 0.0, 2.907, 8.571], ["Cu", -1.259, 5.086, 8.571], ["Cu", 1.259, 0.727, 8.571], ["Cu", 1.259, 3.633, 6.5], ["Cu", 0.0, 5.813, 6.5], ["Cu", 2.517, 1.453, 6.5], ["Cu", 3.776, 3.633, 6.5], ["Cu", 2.517, 5.813, 6.5], ["Cu", 5.034, 1.453, 6.5], ["Cu", -1.259, 3.633, 6.5], ["Cu", -2.517, 5.813, 6.5], ["Cu", 0.0, 1.453, 6.5], ["Si", -0.616, 2.537, 22.68], ["Si", 3.16, 2.537, 22.68], ["Si", 1.272, 5.807, 22.68], ["Si", -2.504, 5.807, 22.68], ["Co", 6.936, 0.358, 23.437], ["Co", 3.16, 0.358, 23.437], ["Co", 1.272, 3.627, 23.437], ["Co", 5.048, 3.627, 23.437], ["Si", 5.048, 1.447, 24.195], ["Si", 1.272, 1.447, 24.195], ["Si", -0.616, 4.717, 24.195], ["Si", 3.16, 4.717, 24.195], ["Si", 1.272, 3.627, 25.738], ["Si", 5.048, 3.627, 25.738], ["Si", 6.936, 0.358, 25.738], ["Si", 3.16, 0.358, 25.738], ["Co", 1.272, 1.447, 26.496], ["Co", 5.048, 1.447, 26.496], ["Co", 3.16, 4.717, 26.496], ["Co", -0.616, 4.717, 26.496], ["Si", -0.616, 2.537, 27.253], ["Si", 3.16, 2.537, 27.253], ["Si", 1.272, 5.807, 27.253], ["Si", -2.504, 5.807, 27.253], ["Cu", 6.258, 0.736, 14.634], ["Cu", 5.039, 2.845, 14.636], ["Cu", 3.761, 5.06, 14.874], ["Cu", 1.264, 0.736, 14.873], ["Cu", 0.001, 2.89, 14.897], ["Cu", -1.234, 5.06, 14.873], ["Cu", 3.821, 0.736, 14.632], ["Cu", 2.525, 2.89, 14.893], ["Cu", 1.263, 5.074, 14.885], ["Cu", 5.038, 1.437, 12.588], ["Cu", 3.758, 3.62, 12.708], ["Cu", 2.513, 5.78, 12.706], ["Cu", 0.016, 1.455, 12.707], ["Cu", -1.234, 3.62, 12.708], ["Cu", -2.514, 5.798, 12.79], ["Cu", 2.508, 1.455, 12.706], ["Cu", 1.262, 3.618, 12.763], ["Cu", 0.011, 5.78, 12.704], ["Cu", 3.77, 2.178, 10.607], ["Cu", 2.516, 4.35, 10.644], ["Cu", 1.26, 6.524, 10.606], ["Cu", -1.249, 2.178, 10.607], ["Cu", -2.516, 4.358, 10.655], ["Cu", -3.771, 6.532, 10.655], ["Cu", 1.26, 2.177, 10.646], ["Cu", 0.005, 4.35, 10.644], ["Cu", -1.26, 6.532, 10.654], ["Si", 3.08, 0.315, 16.707], ["Si", 7.01, 0.315, 16.707], ["Si", 5.045, 3.716, 16.706], ["Si", 1.269, 3.629, 16.825], ["Co", -0.61, 4.712, 17.348], ["Co", 3.149, 4.712, 17.349], ["Co", 5.045, 1.446, 17.131], ["Co", 1.269, 1.459, 17.349], ["Si", -2.506, 5.807, 18.146], ["Si", 1.27, 5.841, 18.097], ["Si", 3.188, 2.519, 18.097], ["Si", -0.649, 2.519, 18.097], ["Si", 5.046, 1.445, 19.569], ["Si", 1.27, 1.449, 19.647], ["Si", -0.614, 4.712, 19.646], ["Si", 3.155, 4.712, 19.647], ["Co", 1.27, 5.821, 20.367], ["Co", -2.505, 5.803, 20.393], ["Co", -0.633, 2.524, 20.366], ["Co", 3.173, 2.524, 20.367], ["Si", 3.161, 0.354, 21.139], ["Si", 6.932, 0.354, 21.139], ["Si", 5.046, 3.62, 21.139], ["Si", 1.27, 3.622, 21.129]]}, "run_times": ["r²SCAN relaxation of a bulk crystal, in our DFT code, 2 runs (1 to 3 atoms): 4 to 5 s each on 8 vCPUs (AMD EPYC).", "r²SCAN relaxation of the bulk crystals on their common plane lattice, in our DFT code (1 atoms): 36 s on 8 vCPUs (AMD EPYC).", "search for the stack's forms with the learned potentials PET-MAD-XS and PET-MAD, 2 runs (93 atoms): 338 to 403 s each on 16 vCPUs (AMD EPYC, Intel Xeon).", "r²SCAN relaxation of the stack, in our DFT code, 5 runs (92 to 93 atoms): 122 to 170 s each on 16 vCPUs (AMD EPYC).", "r²SCAN relaxation of the stack, in our DFT code (93 atoms): 19 s on one H200.", "r²SCAN single point of a strained bulk crystal, in our DFT code (1 atoms): 21 s on 8 vCPUs (AMD EPYC).", "r²SCAN single point, in our DFT code, 4 runs (45 to 93 atoms): 19 to 45 s each on one H200.", "r²SCAN relaxation of one of the parted halves, in our DFT code, 2 runs (45 to 48 atoms): 8 to 13 s each on one H200.", "PBEsol relaxation of a bulk crystal, in our DFT code, 2 runs (1 to 3 atoms): 6 to 8 s each on 8 vCPUs (AMD EPYC).", "PBEsol single point, in our DFT code (45 atoms): 197 s on 16 vCPUs (AMD EPYC).", "RPBE relaxation of a bulk crystal, in our DFT code, 2 runs (1 to 3 atoms): 6 to 11 s each on 8 vCPUs (AMD EPYC).", "RPBE single point, in our DFT code (45 atoms): 171 s on 16 vCPUs (AMD EPYC).", "PBEsol single point, in our DFT code, 2 runs (48 to 93 atoms): 17 to 25 s each on one H200.", "RPBE single point, in our DFT code, 2 runs (48 to 93 atoms): 13 to 25 s each on one H200.", "r²SCAN transmission in our DFT code, 2 runs (174 atoms): 57 to 63 s each on one H200.", "PBEsol transmission in our DFT code (174 atoms): 53 s on one H200.", "LAK transmission in our DFT code (174 atoms): 67 s on one H200."]}